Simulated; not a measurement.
{"formula": "C30H24CdN4O8", "space_group": "P-1", "property": "electric field gradients and quadrupole couplings", "method": {"name": "r²SCAN+rVV10", "program": "dft", "known_error": "In our tests on 74 crystals, 83 quadrupole couplings of various elements lay typically 10% from the measured ones, and within 25% four times in five, though small ones can be far off."}, "notes": ["The gradients are for atoms at rest. Vzz is the tensor's principal value of largest size. A coupling is the size of eQVzz/h, for the isotope's tabulated quadrupole moment Q (Stone, IAEA, INDC(NDS)-0833, 2021). A site's number counts its element's sites in the structure's order.", "Our tests had no ²H, and no ¹⁴N in a molecule. Where water or a CH₃, NH₃ or NH₄ group turns, a measured coupling is an average, and can be far smaller.", "The remaining notes are on the crystal's structure and ground state.", "The gap in r²SCAN+rVV10 is typically 20 to 30% too narrow, by our tests."], "caution": "Some of these results are doubtful; see the notes after them.", "structure": {"cell": {"a": 8.487, "b": 9.474, "c": 9.407, "alpha": 103.8, "beta": 103.28, "gamma": 108.87}, "sites": [["N", "2i", 0.0119, 0.8121, 0.8019], ["N", "2i", 0.1823, 0.9209, 0.4689], ["H", "2i", 0.0652, 0.7286, 0.1784], ["H", "2i", 0.0662, 0.9181, 0.4028], ["H", "2i", 0.1742, 0.1632, 0.3626], ["H", "2i", 0.1931, 0.1882, 0.8497], ["H", "2i", 0.1934, 0.3782, 0.579], ["H", "2i", 0.179, 0.5277, 0.0798], ["H", "2i", 0.2053, 0.5576, 0.747], ["H", "2i", 0.2012, 0.7732, 0.9493], ["H", "2i", 0.2868, 0.2427, 0.0314], ["H", "2i", 0.4194, 0.4955, 0.2566], ["H", "2i", 0.4435, 0.0875, 0.8413], ["H", "2i", 0.4552, 0.3391, 0.4656], ["Cd", "1a", 0, 0, 0], ["C", "2i", 0.0025, 0.565, 0.5631], ["C", "2i", 0.0947, 0.2306, 0.3435], ["C", "2i", 0.1043, 0.3522, 0.4647], ["C", "2i", 0.1149, 0.612, 0.7154], ["C", "2i", 0.1153, 0.7343, 0.8302], ["C", "2i", 0.1712, 0.7143, 0.255], ["C", "2i", 0.2359, 0.6036, 0.2007], ["C", "2i", 0.2455, 0.0197, 0.6193], ["C", "2i", 0.2451, 0.8107, 0.4116], ["C", "2i", 0.3724, 0.585, 0.3005], ["C", "2i", 0.3829, 0.794, 0.5141], ["C", "2i", 0.3905, 0.008, 0.7219], ["C", "2i", 0.4058, 0.1222, 0.2116], ["C", "2i", 0.4434, 0.6781, 0.4553], ["C", "2i", 0.4532, 0.8965, 0.6728], ["O", "2i", 0.1756, 0.221, 0.9506], ["O", "2i", 0.1737, 0.1123, 0.6604], ["O", "2i", 0.2546, 0.0105, 0.1611], ["O", "2i", 0.4513, 0.2449, 0.1764]], "relaxed_in": "r²SCAN+rVV10", "starting_structure": "a measured one from the Crystallography Open Database"}, "values": {"sites": {"N1": {"Vzz_1e21_V_per_m2": -7.18, "asymmetry": 0.22, "Vzz_axis": "at 59° to its shortest bond (to C)", "isotope": "14N", "quadrupole_coupling_size_MHz": 3.55, "highest_NQR_line_MHz": 2.85}, "N2": {"Vzz_1e21_V_per_m2": -5.39, "asymmetry": 0.39, "Vzz_axis": "at 87° to the line to its nearest atom, an H", "isotope": "14N", "quadrupole_coupling_size_MHz": 2.67, "highest_NQR_line_MHz": 2.26}, "H1": {"Vzz_1e21_V_per_m2": 2.77, "asymmetry": 0.09, "isotope": "2H", "quadrupole_coupling_size_MHz": 0.191, "highest_NQR_line_MHz": 0.148}, "H2": {"Vzz_1e21_V_per_m2": 2.95, "asymmetry": 0.18, "isotope": "2H", "quadrupole_coupling_size_MHz": 0.204, "highest_NQR_line_MHz": 0.162}, "H3": {"Vzz_1e21_V_per_m2": 2.8, "asymmetry": 0.06, "isotope": "2H", "quadrupole_coupling_size_MHz": 0.194, "highest_NQR_line_MHz": 0.148}, "H4": {"Vzz_1e21_V_per_m2": 3.16, "asymmetry": 0.12, "isotope": "2H", "quadrupole_coupling_size_MHz": 0.218, "highest_NQR_line_MHz": 0.17}, "H5": {"Vzz_1e21_V_per_m2": 2.89, "asymmetry": 0.07, "isotope": "2H", "quadrupole_coupling_size_MHz": 0.199, "highest_NQR_line_MHz": 0.153}, "H6": {"Vzz_1e21_V_per_m2": 2.85, "asymmetry": 0.05, "isotope": "2H", "quadrupole_coupling_size_MHz": 0.197, "highest_NQR_line_MHz": 0.15}, "H7": {"Vzz_1e21_V_per_m2": 2.9, "asymmetry": 0.08, "isotope": "2H", "quadrupole_coupling_size_MHz": 0.201, "highest_NQR_line_MHz": 0.155}, "H8": {"Vzz_1e21_V_per_m2": 2.76, "asymmetry": 0.07, "isotope": "2H", "quadrupole_coupling_size_MHz": 0.191, "highest_NQR_line_MHz": 0.146}, "H9": {"Vzz_1e21_V_per_m2": 3.01, "asymmetry": 0.11, "isotope": "2H", "quadrupole_coupling_size_MHz": 0.208, "highest_NQR_line_MHz": 0.162}, "H10": {"Vzz_1e21_V_per_m2": 2.81, "asymmetry": 0.07, "isotope": "2H", "quadrupole_coupling_size_MHz": 0.194, "highest_NQR_line_MHz": 0.149}, "H11": {"Vzz_1e21_V_per_m2": 2.87, "asymmetry": 0.09, "isotope": "2H", "quadrupole_coupling_size_MHz": 0.198, "highest_NQR_line_MHz": 0.153}, "H12": {"Vzz_1e21_V_per_m2": 2.87, "asymmetry": 0.07, "isotope": "2H", "quadrupole_coupling_size_MHz": 0.198, "highest_NQR_line_MHz": 0.152}, "Cd": {"Vzz_1e21_V_per_m2": -7.73, "asymmetry": 0.73}, "C1": {"Vzz_1e21_V_per_m2": 3.29, "asymmetry": 0.35}, "C2": {"Vzz_1e21_V_per_m2": 2.96, "asymmetry": 0.78}, "C3": {"Vzz_1e21_V_per_m2": 2.93, "asymmetry": 0.09}, "C4": {"Vzz_1e21_V_per_m2": 3.01, "asymmetry": 0.09}, "C5": {"Vzz_1e21_V_per_m2": 3.0, "asymmetry": 0.8}, "C6": {"Vzz_1e21_V_per_m2": 2.41, "asymmetry": 0.39}, "C7": {"Vzz_1e21_V_per_m2": 3.26, "asymmetry": 0.08}, "C8": {"Vzz_1e21_V_per_m2": 2.91, "asymmetry": 0.86}, "C9": {"Vzz_1e21_V_per_m2": -2.92, "asymmetry": 0.33}, "C10": {"Vzz_1e21_V_per_m2": 2.91, "asymmetry": 0.06}, "C11": {"Vzz_1e21_V_per_m2": 1.86, "asymmetry": 0.43}, "C12": {"Vzz_1e21_V_per_m2": 1.68, "asymmetry": 0.57}, "C13": {"Vzz_1e21_V_per_m2": 3.59, "asymmetry": 0.2}, "C14": {"Vzz_1e21_V_per_m2": 2.87, "asymmetry": 0.3}, "C15": {"Vzz_1e21_V_per_m2": 3.7, "asymmetry": 0.26}, "O1": {"Vzz_1e21_V_per_m2": -10.9, "asymmetry": 0.93, "isotope": "17O", "quadrupole_coupling_size_MHz": 6.74, "highest_NQR_line_MHz": 1.8}, "O2": {"Vzz_1e21_V_per_m2": -12.7, "asymmetry": 0.82, "isotope": "17O", "quadrupole_coupling_size_MHz": 7.85, "highest_NQR_line_MHz": 2.14}, "O3": {"Vzz_1e21_V_per_m2": -11.8, "asymmetry": 0.69, "isotope": "17O", "quadrupole_coupling_size_MHz": 7.32, "highest_NQR_line_MHz": 2.04}, "O4": {"Vzz_1e21_V_per_m2": -12.4, "asymmetry": 0.45, "isotope": "17O", "quadrupole_coupling_size_MHz": 7.67, "highest_NQR_line_MHz": 2.22}}}, "ground_state": {"method": "r²SCAN+rVV10", "program": "dft", "energy_above_hull_meV_per_atom": 167, "magnetic_order": "none"}, "notes_on_the_results": {"notes": ["By Löwdin's projections, N1's p orbital along the axis of Vzz holds 1.59 electrons, and the two across it 1.19 each on average; N2's p orbital along the axis of Vzz holds 1.52 electrons, and the two across it 1.25 each on average. These counts move charge from anions to cations, so they compare only between sites with like neighbours, and to about 0.03 electron. In our tests such counts followed large changes of a gradient, but not always those of about 10%.", "Where the asymmetry is near 1, Vzz's sign and axis say little."]}, "run_times": {"this_property": ["r²SCAN+rVV10 single point with electric field gradients (67 atoms, 80 k-points): 36 s on 16 vCPUs (AMD EPYC).", "r²SCAN+rVV10 single point (67 atoms, 80 k-points): 64 s on 16 vCPUs (AMD EPYC).", "Together these used 27 vCPU-minutes."]}}